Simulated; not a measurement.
{"formula": "HfO2", "space_group": "Pca2_1", "property": "point defect", "of": {"defect": "interstitial Fe"}, "method": {"name": "DD-RSH-CAM supercell at one k-point, with the atoms relaxed from where r²SCAN left them after a search in PBEsol, and corrected for its size, with r²SCAN's changes of energy in a larger supercell of 192 atoms", "program": "VASP 6.6.1, with our DFT code for the band gap and the permittivities, and pydefect 0.10.1 for the correction", "known_error": "Only four levels of V to Ni in semiconductors were checked, which were 0.5 eV from measured ones on average and up to 1.2; those tests had no larger supercell and no relaxation in the hybrid. This method failed a later check on impurities of many sorts, though it would have passed without the cases in Ge. It missed 6 of 24 measured levels, and we allowed at most a fifth. With each missed one put at a band edge, it was off by 19% of the gap on average, and a guess of mid-gap by 28%. That leaves out 82 more, which it hadn't settled or hadn't been run for. Of the 17 in hosts other than Ge it missed 3, and was off by 14%, against that guess's 25%."}, "notes": ["Charges from +4 to −2 were calculated, in a supercell of 96 atoms whose images lie 10.5 Å apart. There, at one mean-value k-point, away from Γ, VASP relaxed 48 defect structures with PBEsol, and then, with r²SCAN, the best at each charge that the defect held. A relaxation stops, often at its first step in the second functional, once it is predicted to gain under 4 meV more in the first or 8 meV in the second, and that gain is counted. One that runs out of steps may have up to 50 meV left. The size correction (after Kumagai and Oba) uses a static permittivity of 19 to 24 by axis.", "No charge more positive than +4 was calculated, though it may reach one, so a level may be missing. Only its likeliest places were calculated, so a lower one may have been missed. Only the nearest neighbours are listed, so longer bonds may be left out.", "The remaining notes are on the crystal's structure and ground state.", "The gap in r²SCAN is typically 20 to 30% too narrow, by our tests."], "caution": "Some of these results are doubtful; see the notes after them.", "structure": {"cell": {"a": 5.247, "b": 5.031, "c": 5.06}, "sites": [["Hf", "4a", 0.0325, 0.233, 0], ["O", "4a", 0.133, 0.43, 0.3602], ["O", "4a", 0.2321, 0.9611, 0.7499]], "relaxed_in": "r²SCAN", "starting_structure": "a calculated one from the Materials Project"}, "values": {"host_band_gap_eV": 7.19, "stable_charges": null, "transition_levels": [{"charges": "+4/+3", "above_valence_band_eV": null, "below_conduction_band_eV": null}, {"charges": "+3/+2", "above_valence_band_eV": null, "below_conduction_band_eV": null}, {"charges": "+2/+1", "above_valence_band_eV": null, "below_conduction_band_eV": null}, {"charges": "+1/0", "above_valence_band_eV": null, "below_conduction_band_eV": null}, {"charges": "0/-1", "above_valence_band_eV": null, "below_conduction_band_eV": null}]}, "ground_state": {"method": "r²SCAN", "program": "our DFT code", "energy_above_hull_meV_per_atom": 20, "magnetic_order": "none"}, "notes_on_the_results": {"notes": ["VASP then relaxed the perfect cell and seven of the defect's structures in DD-RSH-CAM, on the same lattice. The perfect cell's atoms moved by up to 0.05 Å, which gained 0.15 eV, and the defect's structures were given the same moves beforehand. The valence-band top is the perfect cell's highest level, moved by r²SCAN's step from its k-point to the true top. The gap of 7.19 eV is DD-RSH-CAM's by our DFT code on r²SCAN's structure, plus the 0.07 eV by which relaxing widened it at the cell's k-point. These values leave out spin–orbit coupling, which narrows the ground state's gap by 0.05 eV. DD-RSH-CAM's share of exact exchange falls from 100% at short range to 21% at long range, which is the inverse of the crystal's electronic permittivity, and is half way between at 0.3 Å. Where a band edge is made of d levels whose shell isn't full, DD-RSH-CAM's gap can be far too wide: by 1 to 3 eV in the monoxides from MnO to NiO (Liu et al., 2020, J. Phys.: Condens. Matter 32, 015502). In our tests it is 0.7 eV too wide in TiO₂, whose shell is empty, and in LiCoO₂, whose cobalt has no moment, it is 6.5 eV where HSE06 gives 4.2.", "With r²SCAN, VASP also relaxed the states that are stable or nearly so in a larger supercell, of 192 atoms whose images lie 14.3 Å apart, and corrected them likewise. That changed their energies by +0.51 eV at +4, +0.29 eV at +3, +0.18 eV at +2, −0.01 eV at +1, −0.01 eV at 0, −0.02 eV at −1 and −0.03 eV at −2. DD-RSH-CAM wasn't run in that cell, and its energies at those charges are given the same changes. A still larger cell might move a level by up to as much again, either way.", "As the Fermi level rises through the gap, the defect's charge seems to go from +4 to +3, then +2, then +1, then 0, then −1. (+4/+3) isn't settled, and came out 1.17 eV above the valence-band top and 6.02 eV below the conduction-band bottom. (+3/+2) isn't settled, and came out 2.74 eV above the valence-band top and 4.44 eV below the conduction-band bottom. (+2/+1) isn't settled, and came out 3.38 eV above the valence-band top and 3.81 eV below the conduction-band bottom. (+1/0) isn't settled, and came out 5.71 eV above the valence-band top and 1.47 eV below the conduction-band bottom. (0/−1) isn't settled, and came out 6.07 eV above the valence-band top and 1.12 eV below the conduction-band bottom.", "Counting from the valence-band top, the study from r²SCAN's energies, in HSE06's gap of 6.1 eV, has (+4/+3) at 0.94 eV; (+3/+2) at 2.04 eV; (+2/+1) at 3.01 eV; (+1/0) at 4.27 eV; (0/−1) at 4.41 eV; (−1/−2) at 5.35 eV. That puts (+4/+3) 5.14 eV, (+3/+2) 4.04 eV, (+2/+1) 3.08 eV, (+1/0) 1.81 eV, (0/−1) 1.67 eV and (−1/−2) 0.74 eV below HSE06's conduction-band bottom.", "At a charge of +2, it has 6 O at 1.92 to 2.00 Å. At a charge of +1, with three unpaired electrons and 85% of the atoms' spin on one Fe, it has 6 O at 1.97 to 2.24 Å. At a charge of +3, with one unpaired electron and 92% of the atoms' spin on one Fe, it has 6 O at 1.86 to 1.95 Å, and one O atom has moved 0.8 Å towards it. At a charge of 0, with two unpaired electrons and 74% of the atoms' spin on one Fe, it has 5 O at 1.94 to 2.15 Å. At a charge of +4, with two unpaired electrons and 85% of the atoms' spin on one Fe, it has 6 O at 1.81 to 1.90 Å, and one O atom has moved 0.8 Å towards it.", "At a charge of −2 it can rearrange, but the best such structure that was found misses being stable by 0.30 eV where it comes nearest: it has 4 O at 1.92 to 2.06 Å.", "The defect's own relaxation in DD-RSH-CAM gained 0.25 eV at +4, 0.19 eV at +3, 0.17 eV at +2, 0.15 eV at +1, 0.06 eV at 0, 0.12 eV at −1 and 0.28 eV at −2.", "The following capture's numbers are only for information, and aren't settled, since its level isn't. At a charge of +3 the defect can capture an electron from the conduction-band bottom, which frees 4.44 eV. The atoms then move, by 3.1 amu^½ Å in mass-weighted distance, and give 1.04 eV to phonons, so the emission peaks at 3.41 eV. Of that relaxation, 0.29 eV is the correction for the cell's size, mostly for the ions' polarisation beyond it. The motion and its forces are only those within the cell. By the forces that set off that motion, the phonons' mean energy is 74 meV, and so the Huang–Rhys factor is 14. That makes the band 0.65 eV wide at half its height in the cold, and 0.69 eV at 300 K. The two states' parabolas cross 2.8 eV up, which is the classical barrier to capture without light. Any error in DD-RSH-CAM's gap passes into these energies.", "Where Fe has a partly filled d or f shell, its levels are less sure, since its starting structures and spins come from semilocal functionals, and a hybrid too can misplace such a shell. At a charge of −1 the host's own atoms have taken moments in the hybrid, which the runs without spin lack. That can make it far too stable, so these levels and energies can't be trusted.", "In r²SCAN another spin lay about as low at a charge of 0. The hybrid may not have been run with that spin, so such a charge may be more stable than it seems here.", "This defect has settled charges or levels only in r²SCAN, so no other functional confirms them.", "Across a series of dopants between the atoms in this crystal, r²SCAN and HSE06 mostly agree on the trend of the levels that both give as values. Among 16 dopants, 75 pairs of those levels have the same charges and lie at least 5% of the gap apart in some functional, and both put 74 of these pairs in the same order. That leaves out any level that one of them doesn't settle, on which they may agree less. On whether a dopant can turn positive, negative, both or neither anywhere in the gap, they agree for 17 of the 17 whose stable charges both give. DD-RSH-CAM has too few of those levels to be compared.", "The remaining notes are on the crystal's structure and ground state.", "The crystal lies 20 meV per atom above another structure of this formula, a measured one (COD 1528988) in space group P2_1/c."]}, "run_times": {"this_property": ["Our DFT code, r²SCAN DFPT permittivity and Born charges with their ground state (12 atoms, 96 k-points, further k-points of its own for the field's response): 10 s on 16 vCPUs (AMD EPYC).", "Our DFT code, RPA@r²SCAN dielectric matrix at one q-point with its ground state (12 atoms, 4 k-points, 1,199 empty bands, 150 eV screening cutoff): 20 s on 16 vCPUs (AMD EPYC).", "Our DFT code, DD-RSH-CAM single point (12 atoms, 36 k-points): 30 s on 16 vCPUs (AMD EPYC).", "Our DFT code, DD-RSH-CAM's screened stand-in single point with band energies (12 atoms, 36 k-points, bands at 10 k-points): 87 s on 16 vCPUs (AMD EPYC).", "Our DFT code, r²SCAN single point (12 atoms, 96 k-points): 13 s on 4 vCPUs (AMD EPYC).", "Our DFT code, HSE06 single point with band energies (12 atoms, 36 k-points, bands at 10 k-points): 60 s on 16 vCPUs (AMD EPYC).", "Our DFT code, r²SCAN single point with band energies (12 atoms, 128 k-points, bands at 4 k-points): 17 s on 4 vCPUs (AMD EPYC).", "Our DFT code, r²SCAN DFPT Γ-point phonons, permittivity and Born charges with their ground state (12 atoms, 96 k-points, further k-points of its own for the field's response): 32 s on 16 vCPUs (AMD EPYC).", "pydefect, finite-size charge corrections, 67 runs: 1 to 3 s each on 4 vCPUs, summing to 2.5 min.", "Its runs, timed or not, include those on the perfect crystal, and the semilocal search for the defect's structures."]}}